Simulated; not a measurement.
{"material": "amorphous Sc₀.₆Ge₀.₄O₁.₇ on 4H-SiC", "family": "amorphous insulators on GaN and silicon carbide", "design": {"channel": "4H-SiC", "host": "Sc", "guest": "Ge", "share": 0.4, "nitrogen": 0}, "what": "one cell of amorphous Sc₀.₆Ge₀.₄O₁.₇", "formula": "Sc24Ge16O68", "method": "Quenched from the melt with the learned potential PET-MAD, which also gave the vibrations, and relaxed with its cell in r²SCAN (our DFT code). The gap with vibrations is from one snapshot, so its difference from the gap at rest is noisy. A gap is at Γ. It passes over one filled level for every 20 anions, and up to as many empty ones that are spread over fewer than ten atoms. The optical permittivity is from r²SCAN in VASP.", "check_against_measurements": {"summary": "Barriers for holes were compared with 18 photoemission values from three groups, mostly of simple oxides on GaN. A change of insulator within one group's values was 0.63 eV off, against 1.03 eV for predicting no change, but among the metal oxides alone it was hardly better than predicting no change. Barriers for electrons failed the same check (1.6 eV off, no better than no change), and oxynitrides, the interface's own dipole and the other properties are unchecked.", "properties": {"barrier for holes": {"bar": "missed, with an error in a change of 0.63 eV, where 0.5 was allowed and predicting no change gives 1.03", "least_change_taken_as_resolved": "0.65 eV"}}, "failed": {"barrier for electrons": "an error in a change of 1.63 eV, against a bar of 0.50 and 1.60 for predicting no change"}}, "known_limit": "Against 12 measured cases on GaN and SiC, ten of this method's conduction edges were within about 0.8 eV, as often high as low. MgO's was about 3 eV too low, and that of an oxide of Al and Ti 1.5 eV too high. So a change in the barrier for electrons between insulators was no better than predicting none.", "caveats": ["By our own rule, a cell is partly crystallised if its cations' strongest Bragg peak is over half a perfect crystal's. Glassy ones have 0.15 to 0.4 of it, and some lie between.", "The hybrid's gaps of these glasses can miss those of real films by about 2 eV either way. Silica's is 9.9 eV against a measured 8.9 (Afanas'ev and Stesmans, 2000), and MgO's barriers on GaN are 2.3 eV for holes and 0.1 for electrons, against a measured 1.2 and 2.8 (Supardan and colleagues, 2019)."], "quench_ps": 15.0, "partly_crystallised": false, "density_g_cm3": 3.878, "optical_permittivity_zz": 3.492, "gap_ev": {"r2scan": 4.181, "hse06": 5.292, "dielectric_dependent_pbe0": 6.403, "dielectric_dependent_pbe0_with_vibrations": 6.06}, "cations": {"Ge": {"anions_around": 4.438, "median_bond_angstrom": 1.78}, "Sc": {"anions_around": 6.083, "median_bond_angstrom": 2.131}}, "largest_force_left_ev_angstrom": 0.05, "structure_from_learned_potential": {"lattice_angstrom": [[11.269, 0.0, 0.0], [0.0, 11.269, 0.0], [0.0, 0.0, 11.269]], "sites_fractional": [["Sc", 0.0015, 0.8596, 0.6435], ["Ge", 0.1876, 0.2583, 0.1727], ["Sc", 0.2159, 0.9586, 0.141], ["O", 0.6337, 0.575, 0.1203], ["Ge", 0.3676, 0.3637, 0.3723], ["O", 0.2973, 0.1087, 0.4839], ["Ge", 0.8329, 0.1858, 0.0103], ["Sc", 0.1409, 0.5253, 0.256], ["O", 0.1402, 0.2562, 0.6245], ["O", 0.9753, 0.4733, 0.6562], ["O", 0.0546, 0.8617, 0.0549], ["Sc", 0.5301, 0.4103, 0.7347], ["O", 0.9833, 0.4484, 0.418], ["O", 0.679, 0.1591, 0.0159], ["O", 0.8798, 0.5052, 0.1943], ["O", 0.5994, 0.2518, 0.8102], ["Sc", 0.8722, 0.0877, 0.5723], ["O", 0.7932, 0.7399, 0.2191], ["Ge", 0.3884, 0.0942, 0.3509], ["Sc", 0.9958, 0.3229, 0.5491], ["Ge", 0.5459, 0.6072, 0.9716], ["Ge", 0.5883, 0.2862, 0.2849], ["O", 0.3106, 0.4864, 0.2869], ["O", 0.7989, 0.6583, 0.4864], ["Sc", 0.965, 0.6077, 0.4949], ["O", 0.3236, 0.8427, 0.7558], ["O", 0.611, 0.4805, 0.9011], ["Ge", 0.2927, 0.2293, 0.5959], ["Sc", 0.5793, 0.3108, 0.9841], ["O", 0.522, 0.5665, 0.6444], ["O", 0.5372, 0.3497, 0.15], ["O", 0.0519, 0.684, 0.6421], ["O", 0.2961, 0.2427, 0.2879], ["O", 0.4246, 0.1969, 0.9621], ["O", 0.4763, 0.706, 0.3075], ["Sc", 0.3685, 0.6535, 0.6826], ["O", 0.2835, 0.0966, 0.7085], ["Sc", 0.6538, 0.9564, 0.6097], ["O", 0.2964, 0.3657, 0.5064], ["Sc", 0.1033, 0.1369, 0.7621], ["Sc", 0.7703, 0.7675, 0.8619], ["O", 0.9053, 0.2361, 0.684], ["O", 0.0161, 0.5426, 0.8705], ["O", 0.2366, 0.5418, 0.7387], ["O", 0.8764, 0.2134, 0.1551], ["Sc", 0.2841, 0.5674, 0.9479], ["Sc", 0.4683, 0.1214, 0.7877], ["O", 0.6172, 0.134, 0.2369], ["O", 0.7256, 0.1041, 0.6902], ["O", 0.1923, 0.8754, 0.2898], ["O", 0.8183, 0.3035, 0.8992], ["Sc", 0.804, 0.8409, 0.418], ["O", 0.0222, 0.0314, 0.6417], ["O", 0.7372, 0.0266, 0.4563], ["O", 0.9394, 0.8334, 0.8291], ["O", 0.6112, 0.9057, 0.1494], ["O", 0.9341, 0.0924, 0.9281], ["O", 0.175, 0.8664, 0.5436], ["O", 0.7338, 0.3098, 0.3319], ["O", 0.516, 0.4242, 0.3606], ["O", 0.4809, 0.2177, 0.3932], ["Ge", 0.7606, 0.8794, 0.1485], ["O", 0.1232, 0.6481, 0.3871], ["O", 0.1755, 0.252, 0.8725], ["Ge", 0.7546, 0.248, 0.7499], ["Sc", 0.7819, 0.1207, 0.3129], ["Sc", 0.9037, 0.3534, 0.2835], ["O", 0.3932, 0.7652, 0.545], ["O", 0.438, 0.9548, 0.4236], ["O", 0.2579, 0.3572, 0.0721], ["O", 0.7853, 0.6311, 0.7486], ["O", 0.149, 0.5933, 0.0933], ["O", 0.626, 0.81, 0.4856], ["Ge", 0.482, 0.8028, 0.4224], ["Sc", 0.3276, 0.9508, 0.5931], ["Sc", 0.501, 0.8485, 0.8365], ["Sc", 0.033, 0.6796, 0.9982], ["O", 0.8326, 0.8933, 0.5985], ["O", 0.8178, 0.8973, 0.004], ["O", 0.3154, 0.8939, 0.0039], ["O", 0.9177, 0.2016, 0.431], ["O", 0.3855, 0.4176, 0.8805], ["O", 0.1488, 0.1199, 0.126], ["O", 0.1749, 0.7141, 0.8911], ["O", 0.9772, 0.8094, 0.4448], ["O", 0.4271, 0.6588, 0.8557], ["Ge", 0.3047, 0.2953, 0.9363], ["Ge", 0.0841, 0.5624, 0.732], ["Ge", 0.2302, 0.8598, 0.8815], ["Sc", 0.6744, 0.6672, 0.6124], ["O", 0.6443, 0.8132, 0.7303], ["O", 0.4183, 0.5861, 0.0642], ["O", 0.4917, 0.9857, 0.6739], ["O", 0.0821, 0.3534, 0.2318], ["O", 0.4229, 0.2713, 0.676], ["O", 0.724, 0.3952, 0.6962], ["Ge", 0.1308, 0.8045, 0.4082], ["Ge", 0.7846, 0.6072, 0.1339], ["O", 0.3794, 0.0386, 0.205], ["O", 0.5259, 0.9978, 0.9116], ["Ge", 0.9725, 0.9385, 0.9444], ["Sc", 0.4796, 0.5512, 0.2309], ["Sc", 0.844, 0.4838, 0.8102], ["Sc", 0.5334, 0.0472, 0.09], ["O", 0.6138, 0.7456, 0.9517], ["O", 0.837, 0.9563, 0.2591], ["O", 0.1205, 0.9702, 0.8578], ["O", 0.8442, 0.6406, 0.9917]]}, "structure_after_r2scan": {"lattice_angstrom": [[11.227, -0.104, -0.047], [-0.104, 11.33, 0.125], [-0.047, 0.125, 11.207]], "sites_fractional": [["Sc", 0.9983, 0.8592, 0.6461], ["Ge", 0.1897, 0.2647, 0.1615], ["Sc", 0.2154, 0.9632, 0.1399], ["O", 0.6284, 0.5746, 0.1288], ["Ge", 0.3654, 0.3629, 0.3645], ["O", 0.2977, 0.1056, 0.4805], ["Ge", 0.8324, 0.1817, 0.0065], ["Sc", 0.1312, 0.5244, 0.2671], ["O", 0.141, 0.242, 0.6175], ["O", 0.9983, 0.4745, 0.6348], ["O", 0.0525, 0.8583, 0.0613], ["Sc", 0.5312, 0.4072, 0.7275], ["O", 0.9946, 0.4546, 0.4028], ["O", 0.678, 0.1565, 0.015], ["O", 0.8809, 0.5066, 0.1909], ["O", 0.6024, 0.2522, 0.8072], ["Sc", 0.873, 0.0938, 0.5704], ["O", 0.7943, 0.739, 0.2188], ["Ge", 0.3923, 0.0919, 0.351], ["Sc", 0.0067, 0.3257, 0.5402], ["Ge", 0.545, 0.6061, 0.9732], ["Ge", 0.5876, 0.2836, 0.2817], ["O", 0.3048, 0.4887, 0.2857], ["O", 0.8012, 0.6578, 0.489], ["Sc", 0.9697, 0.6076, 0.4967], ["O", 0.3223, 0.8393, 0.7614], ["O", 0.6256, 0.4857, 0.9085], ["Ge", 0.294, 0.2244, 0.5901], ["Sc", 0.5754, 0.3105, 0.9793], ["O", 0.5184, 0.5679, 0.6465], ["O", 0.5352, 0.3387, 0.1436], ["O", 0.0532, 0.6875, 0.6501], ["O", 0.2991, 0.2457, 0.2765], ["O", 0.4226, 0.1901, 0.9591], ["O", 0.465, 0.7148, 0.309], ["Sc", 0.3658, 0.6505, 0.6899], ["O", 0.2882, 0.0914, 0.7089], ["Sc", 0.6545, 0.9567, 0.6083], ["O", 0.2923, 0.3605, 0.4984], ["Sc", 0.1131, 0.129, 0.7643], ["Sc", 0.7683, 0.7718, 0.8608], ["O", 0.9006, 0.2468, 0.6684], ["O", 0.0011, 0.5418, 0.871], ["O", 0.2323, 0.54, 0.7588], ["O", 0.8768, 0.2119, 0.1513], ["Sc", 0.2743, 0.5596, 0.9599], ["Sc", 0.4738, 0.1183, 0.7861], ["O", 0.6151, 0.1306, 0.2399], ["O", 0.7247, 0.1089, 0.6872], ["O", 0.1919, 0.888, 0.2954], ["O", 0.8226, 0.3002, 0.8945], ["Sc", 0.8042, 0.8407, 0.4203], ["O", 0.0154, 0.0316, 0.6513], ["O", 0.7404, 0.0276, 0.4564], ["O", 0.9415, 0.8328, 0.8333], ["O", 0.6092, 0.9038, 0.1502], ["O", 0.9365, 0.0902, 0.9299], ["O", 0.172, 0.873, 0.5481], ["O", 0.734, 0.3097, 0.3275], ["O", 0.5146, 0.4243, 0.3521], ["O", 0.4811, 0.2178, 0.3926], ["Ge", 0.7582, 0.8781, 0.1486], ["O", 0.1265, 0.6558, 0.3915], ["O", 0.1816, 0.2607, 0.857], ["Ge", 0.7574, 0.2551, 0.7428], ["Sc", 0.7825, 0.1206, 0.3088], ["Sc", 0.9055, 0.3507, 0.278], ["O", 0.3892, 0.7666, 0.5502], ["O", 0.4452, 0.9576, 0.4288], ["O", 0.2589, 0.3654, 0.0554], ["O", 0.7865, 0.6351, 0.7519], ["O", 0.143, 0.5872, 0.0974], ["O", 0.6251, 0.8078, 0.4867], ["Ge", 0.4788, 0.8048, 0.427], ["Sc", 0.3289, 0.949, 0.5964], ["Sc", 0.5012, 0.8473, 0.8387], ["Sc", 0.0275, 0.6762, 0.0023], ["O", 0.829, 0.8901, 0.6005], ["O", 0.817, 0.8968, 0.0042], ["O", 0.3166, 0.8909, 0.0115], ["O", 0.9211, 0.2059, 0.4228], ["O", 0.4093, 0.4095, 0.8774], ["O", 0.1561, 0.1266, 0.1112], ["O", 0.1735, 0.711, 0.9021], ["O", 0.9769, 0.8115, 0.4468], ["O", 0.4296, 0.6564, 0.8586], ["Ge", 0.3115, 0.2943, 0.9266], ["Ge", 0.0789, 0.5605, 0.7368], ["Ge", 0.2315, 0.8554, 0.8882], ["Sc", 0.676, 0.6662, 0.6143], ["O", 0.6424, 0.8123, 0.7309], ["O", 0.4164, 0.5815, 0.0652], ["O", 0.4936, 0.9819, 0.6772], ["O", 0.083, 0.3525, 0.2221], ["O", 0.4259, 0.2683, 0.668], ["O", 0.7229, 0.4055, 0.7007], ["Ge", 0.1308, 0.8106, 0.412], ["Ge", 0.7801, 0.6069, 0.1385], ["O", 0.3796, 0.0388, 0.2059], ["O", 0.5268, 0.9958, 0.9125], ["Ge", 0.9735, 0.9369, 0.9482], ["Sc", 0.4725, 0.5619, 0.2361], ["Sc", 0.8156, 0.4944, 0.8452], ["Sc", 0.5325, 0.0455, 0.09], ["O", 0.6146, 0.7456, 0.9566], ["O", 0.8337, 0.9557, 0.2596], ["O", 0.1251, 0.9686, 0.8663], ["O", 0.835, 0.637, 0.9914]]}, "run_times": ["r²SCAN and HSE06 on the channel's crystal in our DFT code (8 atoms): 8 s on 16 vCPUs (Intel Xeon).", "melt, quench and vibrations of the glass with PET-MAD, 6 runs (108 atoms): 960 to 2,098 s each on 4 vCPUs (AMD EPYC, Intel Xeon).", "r²SCAN relaxation of the glass in our DFT code, 6 runs (108 atoms): 182 to 1,294 s each on 16 vCPUs (Intel Xeon).", "levels of the glass in our DFT code, once with HSE06 and twice with dielectric-dependent PBE0, 6 runs (108 atoms): 480 to 925 s each on 16 vCPUs (Intel Xeon).", "melt and quench of the insulator on the channel with PET-MAD, 10 runs (288 atoms): 1,098 to 3,209 s each on 16 vCPUs (AMD EPYC).", "r²SCAN relaxation of the stack in our DFT code, 10 runs (384 atoms): 217 to 687 s each on 16 vCPUs (Intel Xeon)."]}